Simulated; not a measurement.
{"film": "amorphous In–Ti oxide (In:Ti = 5:1)", "defect": "one H in an oxygen vacancy", "series": "Single H atoms in oxygen vacancies in amorphous In–Ti oxide (In:Ti = 5:1), from site to site", "method": "Plane-wave PAW DFT in our DFT code, at the one k-point (¼, ¼, ¼) and at the film's own fixed lattice. r²SCAN found the structures, with the middle of a smooth cutoff at 330 eV in the searches and then at 540 eV. HSE06, DD-PBE0 and HISS are single points at those structures, at 510 eV. DD-PBE0 has 1/ε∞ = 0.24 of exact exchange, by the film's calculated ε∞, and HISS is a double range-separated hybrid. An even number of electrons was relaxed without spin, and then tested for a lower magnetic state in r²SCAN, but in the hybrids' single points only at saddles with a narrow gap, and where Ti has about a fifth or more of r²SCAN's highest filled level. \"HSE06, relaxed\" is no single point, but has each structure converged again in HSE06. At each charge DFT relaxed starting structures about the site, and for a full shell that stayed there a learned potential proposed more. The lowest form at the site was taken, which needn't be the lowest in the cell. Where hops were searched, it then settled, step by step, into any lower minimum that it reaches with its electrons kept, either over less than 0.2 eV or, if that minimum is no hop away, by a way no higher than its lowest hop. Values are for the settled form unless they say otherwise. No search was made for single electrons on one or two Ti ions, which r²SCAN may not hold. Only forms with the H on metal were searched, and a hydroxyl beside trapped electrons may lie lower, as one did by 1.1 eV in r²SCAN in a cell of amorphous SnO₂. Further electrons count as the defect's if a metal within 4.2 Å of the H has a good share of them, so their trap may be a new bond beside it. Some starts at −1 moved metals, an O or the H by 1 to 3 Å to make room for one, and how fast such a form arises is unknown. The learned potential followed up only the first round of those starts, and only where that gave a new or lower form. A formation energy has the Fermi level at the conduction edge, counts O from ½O₂ and H from ½H₂ at rest, and has Kumagai and Oba's correction for a charge's images. A level (q/q′) is the Fermi level at which those charges tie. Levels are counted from the same method's conduction edge in the perfect cell, with its atoms at rest, so a negative one is in the gap and a positive one in the band. That edge is at Γ, from a 2×2×2 mesh. Electrons that spread over more than a quarter of the atoms are the band's, and give no value. Atoms' shares and charges, lengths and harmonic wavenumbers are r²SCAN's. A free energy adds the ideal gas and three modes for each atom that comes or goes, and no other change in the film's vibrations or edges. To see whether the glass itself had relaxed, each full shell's form was undone, with any missing O put back in the best of up to 25 holes. A form one hop away wasn't, and may include such a gain. It's the end of one of the lowest few hops, and others may end lower. A metal counts as bonded to O and to H within 2.65 and 2.45 Å for In and 2.55 and 2.3 Å for Ti. A bond to O is broken or made if it passes that by 0.15 Å on both sides. Coordinates are in Å from the O, the vacant site, the H or the middle of two H.", "film's_making": "The film is modelled by 6 cubic and periodic cells of 155 atoms, with no surface and no hydrogen of their own. They're fully oxidised (In at +3, Ti at +4), so no cation dopes them, and they have no carriers. A learned potential cooled each from a melt, at 30 K/ps from 1,900 to 700 K, at no pressure. Its cations began mixed at random, and cells so small can't show whether they would separate. 1 more of this film's cells was dropped for beginning to crystallise. r²SCAN relaxed the cells to zero pressure, though a cube keeps a shear stress, mostly of 1 to 2 GPa, and aged them: it put a vacancy (neutral, and +2) or a proton at each O, or a hydride beside each metal atom, relaxed, undid that and relaxed again, and kept forms that were over 0.04 eV lower with no O–O or metal–metal bond. A wider search can still find lower ones. A sputtered or ALD film isn't made so, and its structure may differ.", "known_errors": "A random sample of defects was repeated, across some tens of amorphous oxides of In or Sn with various other cations. At the same structures, 34 r²SCAN levels differed in VASP by 0.03 eV, and 70 formation energies by 0.05 (root mean squares; 2 and 4% of the gap). From each method's conduction edge, 136 levels lay on average 0.53 eV higher in r²SCAN than in the RPA with G₀W₀'s edge, and 0.38 higher in HSE06 (20 and 14% of G₀W₀'s gap). DD-PBE0's and HISS's differed from the RPA's by 2 and 4% of it (root mean squares), though their gaps are 19 and 23% wider. None of those was a one-electron level, or that of a hydroxyl's own search. The following tests are of the same methods in amorphous In–Ga–Zn oxides, and not in this film. At 34 sites r²SCAN's search was repeated with twice the effort and another seed. Of their 60 forms, 49 kept their energy within 0.05 eV. Seven came out lower, by up to 0.4 eV (about 30% of r²SCAN's gap), and four higher, by up to 0.75. Forms in five compositions were relaxed again in cells eight times as large, in r²SCAN at the lower cutoff and with no new search. Some bare vacancies then gave their electrons to the band, and fell by 0.4 to 1.5 eV (30% of r²SCAN's gap or more), so the small cell can hold forms that a film wouldn't. They were all three neutral ones whose filled level lay within 0.3 eV of the conduction edge, three of 13 from there to 0.7, and seven of nine at +1 within 0.6, but none of 13 deeper forms. With electrons kept at the defect, 39 levels moved by 0.05 eV (root mean square; 4% of that gap), and 81 formation energies by 0.06, but 20 others, in which more than five atoms move over 0.5 Å, by 0.18 (15%). Those tests were made before starts that rearrange the film were added at −1. With about twice the starts, that form's energy then stayed within 0.05 eV at 11 of 16 sites, fell at two, by up to 0.7 eV (about half of r²SCAN's gap), and rose at three, by up to 0.5. In cells eight times as large, 20 forms with two electrons trapped beside one H were relaxed again too. Five of the nine whose filled level lay over r²SCAN's conduction edge or within 0.3 eV of it gave them to the band, but none of 11 deeper ones. With their electrons kept, their levels moved by 0.05 eV (root mean square; 3% of r²SCAN's gap).", "lab_check": "Nothing that this method gives for defects in this film has been checked against measurements. Against six measured amorphous oxides with Sn or Mg, HSE06's gaps were on average 31% too narrow, and HISS's and DD-PBE0's 12 and 15% off (root mean squares). What follows is of the same method in oxides of In, Ga and Zn alone. We found no measured thermodynamic level or formation energy of this defect in an amorphous film, so those and their trends with composition are unchecked. In crystalline ZnO, r²SCAN makes H on an O site a shallow donor, as is observed. Five of hydrogen's harmonic wavenumbers in crystalline ZnO and In₂O₃ were 5.3% from measured ones in r²SCAN (root mean square, with the stretches' anharmonicity taken out), which just misses our bar of 5%. This defect's two were 8% low and 5% high. HSE06's gap of amorphous InGaZnO₄ is 21% under measured ones, and DD-PBE0's and HISS's are 8 to 9% over.", "cell": {"atoms": "In50 Ti10 O95", "side_Å": 12.73, "film's_density_g/cm³": 6.37}, "site": "cell 2, site 141 (In4), an O that was chosen at random, apart from its cell's others", "that_O_in_the_perfect_film": {"its_metals_(and_how_many_O_each_has)": "In at 2.12 Å (6 O), In at 2.22 Å (6 O), In at 2.23 Å (6 O), In at 2.29 Å (5 O)", "Bader_charge_e": -1.29, "electron's_potential_energy_over_the_mean_at_O_eV": 0.15, "atoms_within_3.5_Å_xyz": "O 0.00 0.00 0.00; In 0.88 1.92 0.11; In 0.42 -0.25 -2.17; In 1.68 -1.27 0.74; In -2.17 0.48 0.53; O -2.23 -1.52 0.24; O 1.69 -1.72 -1.37; O -1.39 2.29 0.81; O 2.71 0.73 0.14; O 1.54 1.62 -2.15; O 0.97 2.11 2.15; O -1.17 1.23 -2.68; O -0.90 -1.93 -2.57"}, "cell's_gap_eV": {"r²SCAN": 1.69, "HSE06": 2.64, "DD-PBE0": 3.26, "HISS": 3.56, "HSE06, relaxed": 2.69}, "calculated_static_permittivity_in_the_correction": 18.1, "charges": [{"charge": "+1", "starting_structures": "28", "hydrogen_is": "H on metal", "hydrogen": [{"nearest_O_Å": 2.558, "its_metals": "In at 1.83 Å (5 O), In at 2.01 Å (5 O)", "Bader_charge_e": -0.44}], "from_the_chosen_site_Å": 0.43, "film's_change": {"furthest_move": "In by 0.92 Å", "move_over_0.5_Å": "2 In and 1 O", "bonds_broken": "2 In–O and 1 Ti–O", "bonds_made": "2 In–O and 1 Ti–O"}, "atoms_within_3.5_Å_xyz": "H 0.00 0.00 0.00; In 0.73 1.61 0.50; In 0.46 -0.37 -1.92; O -2.13 -1.23 0.72; O 1.61 -1.84 -0.94; O 2.64 0.43 0.60; O -1.41 2.03 1.21; O -1.18 1.11 -2.29; O 1.58 1.49 -1.78; In 2.10 -1.67 1.12; O -0.83 -2.06 -2.27; In -2.90 0.67 1.42; O 0.98 1.94 2.52", "H's_wavenumbers_cm⁻¹": [1444, 1017, 671], "formation_energy_eV": {"r²SCAN": 2.54, "HSE06": 2.41, "DD-PBE0": 2.7, "HISS": 2.9, "HSE06, relaxed": 2.41}, "of_which_the_images'_correction_in_r²SCAN_eV": 0.07, "to_add_for_a_free_energy_eV": {"for its H, against 0.05 bar of H₂": {"100 °C": 0.31}, "note": "Those two gases can't be in equilibrium together. In H₂, water sets a far lower potential for O, which wasn't calculated."}}, {"charge": "0", "starting_structures": "11, of which 1 trapped their charge elsewhere in the film and 6 gave electrons to the conduction band", "hydrogen_is": "H on metal", "hydrogen": [{"nearest_O_Å": 2.589, "its_metals": "In at 1.83 Å (4 O), In at 2.03 Å (4 O)", "Bader_charge_e": -0.42}], "trapped_electrons": {"of_the_highest_filled_level": "In with 4 O has 25% (and gains 0.48 e), In with 4 O has 9% (and gains 0.21 e)", "closest_of_those_metals": "In–In at 3.14 Å, against 3.19 in the perfect film"}, "from_the_chosen_site_Å": 0.83, "film's_change": {"furthest_move": "O by 1.65 Å", "move_over_0.5_Å": "1 O and 1 In", "bonds_broken": "4 In–O", "bonds_made": "2 In–O and 1 Ti–O"}, "trapped_electrons'_Kohn–Sham_level_eV": {"r²SCAN": -0.29, "HSE06": -0.75, "DD-PBE0": -1.36, "HISS": -1.24, "HSE06, relaxed": -0.71}, "formation_energy_eV": {"r²SCAN": 3.89, "HSE06": 3.7, "DD-PBE0": 3.71, "HISS": 4.03, "HSE06, relaxed": 3.67}}, {"charge": "−1", "starting_structures": "97, of which 54 gave electrons to the conduction band, 4 trapped their charge elsewhere in the film and 3 went to another place or bonding", "hydrogen_is": "H on metal", "hydrogen": [{"nearest_O_Å": 2.515, "its_metals": "In at 1.86 Å (4 O), In at 1.90 Å (5 O)", "Bader_charge_e": -0.44}], "trapped_electrons": {"of_the_highest_filled_level": "In with 4 O has 20% (and gains 0.68 e), In with 5 O has 11% (and gains 0.35 e), In with 4 O has 6% (and gains 0.26 e)", "closest_of_those_metals": "In–In at 2.88 Å, against 3.42 in the perfect film"}, "from_the_chosen_site_Å": 0.58, "film's_change": {"furthest_move": "O by 2.70 Å", "move_over_0.5_Å": "6 O and 4 In", "bonds_broken": "7 In–O", "bonds_made": "6 In–O and 1 Ti–O"}, "atoms_within_3.5_Å_xyz": "H 0.00 0.00 0.00; In 0.83 1.58 0.53; In 0.56 -0.43 -1.77; O -1.88 -1.40 0.91; O -1.25 1.94 1.30; O 2.38 0.29 1.16; O -0.97 1.11 -2.30; O 1.74 -1.96 -0.90; O 1.75 1.42 -1.66; In 2.07 -1.81 1.23; O -0.86 -2.05 -2.04; In -2.71 0.51 1.41; O -3.37 0.46 -0.62", "H's_wavenumbers_cm⁻¹": [1431, 1167, 708], "trapped_electrons'_Kohn–Sham_level_eV": {"r²SCAN": -0.68, "HSE06": -1.21, "DD-PBE0": -1.82, "HISS": -1.7}, "formation_energy_eV": {"r²SCAN": 3.69, "HSE06": 3.45, "DD-PBE0": 3.15, "HISS": 3.71}, "of_which_the_images'_correction_in_r²SCAN_eV": 0.03, "to_add_for_a_free_energy_eV": {"note": "Those two gases can't be in equilibrium together. In H₂, water sets a far lower potential for O, which wasn't calculated."}}], "level_(+1/−1)_from_the_conduction_edge_eV": {"r²SCAN": 0.58, "HSE06": 0.52, "DD-PBE0": 0.22, "HISS": 0.4}, "stable_charge_at_the_conduction_edge,_before_any_hop": {"r²SCAN": "+1", "HSE06": "+1", "DD-PBE0": "+1", "HISS": "+1"}, "those_methods_agree_on_it": true, "formation_energy_of_this_site's_vacancy_with_no_H,_before_any_settling_elsewhere,_by_charge_eV": {"+2": {"r²SCAN": 2.57, "HSE06": 2.62, "DD-PBE0": 3.2, "HISS": 3.54}, "0": {"r²SCAN": 3.08, "HSE06": 2.87, "DD-PBE0": 2.87, "HISS": 3.39, "HSE06, relaxed": 2.82}}, "energy_of_filling_it_from_H₂,_for_each_H,_with_electrons_at_the_conduction_edge_eV": {"from charge 0 to +1": {"r²SCAN": -0.55, "HSE06": -0.46, "DD-PBE0": -0.17, "HISS": -0.49, "HSE06, relaxed": -0.4}, "from charge +2 to +1": {"r²SCAN": -0.03, "HSE06": -0.21, "DD-PBE0": -0.5, "HISS": -0.64}}, "notes": ["At charge 0, in r²SCAN, the highest filled level lies over the conduction edge or within 0.6 eV of it, so in a larger cell the band may take its electrons.", "At charge −1, relaxing in HSE06 led to another structure, with a move of 0.8 Å, so that has no value.", "At charge −1, the film doesn't go back once the defect is undone, but in r²SCAN stays 0.45 eV over where it began."], "note_on_the_runs": "A run of rough relaxations has up to four, with the time of all and the steps of the longest.", "run_times": ["rough r²SCAN relaxations of a search, in our DFT code, 76 runs (155 atoms): 60 to 2,112 s each on 4 vCPUs (AMD EPYC, AMD EPYC 9755, Intel Xeon).", "relaxations with a learned potential, and not DFT, 2 runs (155 atoms): 3 to 14 s each on one shared H100.", "r²SCAN relaxation and single point, in our DFT code, 8 runs (155 atoms): 207 to 543 s each on 8 vCPUs (AMD EPYC, AMD EPYC 9755, Intel Xeon).", "single points in HSE06, DD-PBE0, HISS, with the search for lower states, in our DFT code, 6 runs (155 atoms): 41 to 167 s each on one H100.", "HSE06 relaxation and single point, in our DFT code, 6 runs (155 atoms): 22 to 65 s each on one H100.", "r²SCAN force constants by finite differences, in our DFT code, 3 runs (155 atoms): 330 to 407 s each on 8 vCPUs (AMD EPYC 9755, Intel Xeon).", "the molecule O₂ in each method, in our DFT code (2 atoms): 331 s on 8 vCPUs (AMD EPYC 9755).", "the molecule H₂ in each method, in our DFT code (2 atoms): 312 s on 8 vCPUs (Intel Xeon).", "single points in r²SCAN, HSE06, DD-PBE0, HISS, with the search for lower states, in our DFT code (155 atoms): 115 s on one H100.", "single points in HSE06, with the search for lower states, in our DFT code (155 atoms): 35 s on one H100."]}